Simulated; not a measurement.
{"formula": "CoAsO4", "space_group": "C2/m", "property": "relaxed structure and formation energy", "method": {"name": "r²SCAN+U+rVV10 (U = 2.3 eV on Co)", "program": "dft", "known_error": "On oxides and halides with a U in our tests, it missed measured formation enthalpies by 0.03 eV per atom and volumes by 2% on average. Its competing phases and elements may have used any of our builds. Put on one zero, their energies agreed within 0.13 meV per atom in nine of ten, but about one magnetic run in fifty ended in another state."}, "notes": ["A learned potential took the relaxation's first steps, and DFT finished it. No distortion of lower symmetry was looked for, except any that an order of spins or orbitals brings, so the crystal may be unstable against one.", "The hull is built from a list of measured and predicted phases of these elements, in the same method. Most of those were relaxed by a learned potential and then loosely by DFT, which in a few left the potential's cell as it was.", "The energies of the metals with a U, and of O₂, F₂ and Cl₂, each have a shift that is fitted to measured formation enthalpies.", "A label such as O1 counts that element's sites, in the structure's order.", "The formation energy is relative to Co's fitted energy, grey As and O₂'s fitted energy.", "In a compound of low-spin Fe, Co or Ni without moments, the gap in r²SCAN+U+rVV10 can be too wide as well as too narrow."], "values": {"formation_energy_eV_per_atom": -1.248, "energy_above_hull_meV_per_atom": 87, "band_gap_eV": 2.83, "gap_is_direct": false, "least_direct_gap_eV": 3.16, "density_g_per_cm3": 5.36, "volume_Å3_per_atom": 10.22, "magnetic_order": "none", "dimensions_of_bonding": 2, "is_polar": false, "nearest_neighbours_Å": {"As–O": 1.8, "Co–O": 1.9}, "neighbours": {"Co": "6 O (4 at 1.90 and 2 at 1.91 Å) [CoO₆ octahedron, angles 82 to 98°]", "As": "6 O (2 at 1.80 and 4 at 1.89 Å) [AsO₆ octahedron, angles 83 to 97°]", "O1": "2 As at 1.89 Å and 1 Co at 1.91 Å", "O2": "1 As at 1.80 Å and 2 Co at 1.90 Å"}, "shortest_distances_of_other_pairs_Å": {"Co–Co": 2.82}, "lowest_mixture_of_other_formulas": [{"formula": "CoAs2O6", "space_group": "P-31m", "share_of_atoms": 0.75, "formation_energy_eV_per_atom": -1.444, "structure_is_from": "the Materials Project"}, {"formula": "Co3O4", "space_group": "Fd-3m", "share_of_atoms": 0.194, "formation_energy_eV_per_atom": -1.294, "structure_is_from": "the Materials Project"}, {"formula": "O2", "share_of_atoms": 0.056}], "energy_above_that_mixture_meV_per_atom": 87}, "structure": {"cell": {"a": 10.242, "b": 2.823, "c": 4.839, "beta": 118.79}, "sites": [["Co", "2a", 0, 0, 0], ["As", "2d", 0, 0.5, 0.5], ["O", "4i", 0.1095, 0, 0.4505], ["O", "4i", 0.3972, 0, 0.0756]], "relaxed_in": "r²SCAN+U+rVV10 (U = 2.3 eV on Co)", "before_relaxation": {"source": "a calculated one from the Alexandria database", "space_group": "C2/m", "cell": {"a": 11.519, "b": 2.866, "c": 4.908, "beta": 114.8}, "sites": [["Co", "2a", 0, 0, 0], ["As", "2d", 0, 0.5, 0.5], ["O", "4i", 0.0959, 0, 0.431], ["O", "4i", 0.4103, 0, 0.0891]]}}, "notes_on_the_results": {"notes": ["Through its 6 O, Co shares edges with 2 Co and 4 As. Through its 6 O, As shares edges with 4 Co and 2 As.", "The strongest bonds, judged by their lengths, form layers, and the shortest contact between those is O–O at 3.03 Å.", "Another structure of this formula, one built by analogy with a form of RhAsO₄, in space group I4_1md, lies 68 meV per atom below the crystal. That structure has a formation energy of −1.316 eV per atom and 8.9 Å³ per atom, and is listed with 12 atoms in its primitive cell. On its own mesh of k-points, that structure's gap is 2.0 eV in r²SCAN+U+rVV10.", "This is the lowest state found from five collinear starts. With the two compared states relaxed and with the full k-points, this state lies 815 meV per Co below parallel spins. Of the final runs with clear moments, the lowest is antiferromagnetic, with moments of up to 3.0 μB, and lies 794 meV per Co above the ground state.", "Occupations of the d shells' natural orbitals, out of 1 for each spin, with U = 2.3 eV on Co: Co, 0.99 × 3, 0.34 × 2 in both spins.", "A run that starts from free atoms' orbitals, with high parallel spins, ends instead in another insulating state with moments of 3.0 μB. That lies 234 meV per atom above the lowest state that a search of the orbitals finds, with both on a starting guess that a learned potential had relaxed and DFT hadn't.", "The band gap is indirect, from a point near k = (1, 0.17, −0.22) to the zone-boundary point k = (0, 0, 0.5). The least direct gap lies at a point near k = (0.45, 0, −0.52). Here k is in the reciprocal axes of the conventional cell."]}, "run_times": {"relaxation_and_ground_state": ["The learned potential PET-OMat, first guess at the structure, which DFT may not use (6 atoms): 10 s on 4 vCPUs (AMD EPYC).", "r²SCAN+U+rVV10 single point, 15 runs (6 atoms): from 4 s (96 k-points, light settings) to 22 s (288 k-points, spin-polarised, light settings) on 4 vCPUs (AMD EPYC), summing to 3.3 min.", "r²SCAN+U+rVV10 single point, 3 runs (12 atoms, spin-polarised, light settings): from 10 s (144 k-points) to 12 s (180 k-points) on 16 vCPUs (AMD EPYC), summing to 33 s.", "r²SCAN+U+rVV10 search for the lowest filling of the orbitals, 2 runs (6 atoms, spin-polarised, light settings): 44 s (36 k-points) and 2.0 min (45 k-points) on 4 vCPUs (AMD EPYC).", "r²SCAN+U+rVV10 relaxation, 2 runs (6 atoms, 135 k-points): 7 s (2 steps) and 15 s (9 steps) on 4 vCPUs (AMD EPYC).", "r²SCAN+U+rVV10 relaxation, 8 runs: from 8 s (6 atoms, 648 k-points, 2 steps) to 29 s (6 atoms, 616 k-points, spin-polarised, 4 steps) on 16 vCPUs (AMD EPYC), summing to 3.0 min.", "r²SCAN+U+rVV10 single point with band energies (6 atoms, 648 k-points, bands at 243 k-points): 8 s on 16 vCPUs (AMD EPYC).", "r²SCAN+U+rVV10 single point with band energies, 2 runs (6 atoms, 648 k-points): 9 s (bands at 15 k-points) and 10 s (bands at 65 k-points) on 4 vCPUs (AMD EPYC).", "Together these used 87 vCPU-minutes."]}}